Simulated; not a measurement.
{"material": "amorphous Ta₆₃Si₂₄La₁₃ oxide", "nominal_atomic_percent": {"La": 4.0, "O": 69.23, "Si": 7.38, "Ta": 19.38}, "how_its_cells_were_made": "The learned potential PET-MAD-S 1.6 cooled 6 melts of about 102 atoms (starting temperature 3900 to 4500 K) at 85 to 98 K/ps, with its pressure corrected to DFT's, to 45% of their starting temperature, and then to 300 K in a few ps. VASP, in r²SCAN+rVV10 without spin, then relaxed each glass's atoms and volume at 0 K. Springs kept the hot anions from pairing. So fast a quench leaves more disorder than a real glass has, and the composition may really crystallise or unmix.", "cell": "Number 4 of 6. One cell's values scatter about the glass's.", "atoms_in_the_cell": {"La": 4, "O": 70, "Si": 7, "Ta": 20}, "structure": {"method": "A learned potential's quench, last relaxed in r²SCAN+rVV10 by our DFT code.", "cubic_cell_side_angstrom": 11.158, "positions_angstrom": {"La": [[3.36, 5.38, 0.29], [1.81, 5.37, 4.6], [9.91, 5.5, 10.09], [5.04, 3.27, 5.19]], "O": [[6.48, 10.87, 4.11], [8.99, 9.98, 0.61], [0.69, 1.13, 5.1], [8.42, 2.75, 11.07], [8.88, 9.44, 8.95], [8.05, 7.24, 8.02], [1.39, 9.73, 9.37], [5.76, 1.2, 6.48], [3.55, 7.66, 7.26], [9.08, 6.25, 3.58], [2.98, 3.38, 3.99], [7.05, 0.1, 10.35], [2.15, 0.26, 7.51], [11.12, 3.57, 8.78], [0.97, 1.18, 9.59], [4.61, 10.52, 8.66], [7.55, 0.9, 1.74], [6.6, 3.81, 7.08], [7.71, 5.69, 5.66], [8.61, 3.46, 2.61], [4.04, 5.59, 5.56], [8.11, 0.11, 7.29], [4.89, 3.89, 9.72], [5.66, 6.48, 7.55], [6.0, 3.56, 0.86], [5.99, 7.94, 4.21], [6.96, 2.13, 8.87], [8.18, 8.78, 3.02], [0.12, 6.73, 5.73], [3.96, 6.14, 2.43], [0.43, 6.72, 3.13], [9.89, 4.13, 5.07], [0.32, 3.29, 0.1], [6.41, 9.25, 0.66], [3.06, 9.12, 3.1], [4.96, 1.05, 0.08], [3.39, 5.08, 8.02], [8.79, 10.89, 4.63], [1.2, 9.11, 0.9], [8.13, 7.49, 10.53], [6.34, 4.84, 3.71], [1.1, 6.39, 0.58], [6.54, 9.05, 6.52], [6.21, 8.79, 9.23], [6.77, 6.83, 1.68], [5.74, 2.08, 3.22], [4.19, 9.98, 6.23], [9.45, 0.75, 9.52], [3.85, 2.46, 7.65], [7.53, 4.93, 9.54], [9.4, 5.1, 7.65], [10.8, 10.81, 7.69], [10.33, 4.93, 1.49], [3.8, 10.02, 0.44], [1.12, 3.93, 6.25], [3.01, 7.36, 10.18], [0.98, 0.15, 2.78], [3.36, 1.2, 5.2], [8.86, 8.35, 5.53], [9.39, 2.3, 6.97], [11.01, 9.31, 4.2], [9.86, 7.41, 1.19], [0.03, 7.21, 9.48], [10.32, 1.23, 0.93], [0.69, 2.93, 2.93], [2.39, 3.43, 9.72], [9.68, 1.44, 3.27], [7.57, 2.56, 5.02], [3.37, 3.32, 1.3], [3.28, 0.92, 2.43]], "Si": [[4.13, 6.15, 7.07], [1.0, 11.06, 8.57], [11.02, 6.39, 1.66], [9.29, 10.85, 8.31], [7.8, 8.29, 9.18], [0.89, 2.77, 9.85], [3.66, 3.63, 8.71]], "Ta": [[2.49, 10.16, 1.85], [6.81, 3.39, 10.28], [10.54, 3.78, 6.87], [10.37, 2.92, 1.78], [5.66, 6.49, 3.08], [10.25, 7.58, 4.53], [10.71, 0.03, 4.12], [1.36, 8.11, 10.41], [2.11, 1.73, 3.77], [8.36, 4.62, 4.09], [8.11, 8.38, 1.16], [7.46, 1.91, 7.06], [8.7, 0.65, 0.11], [5.44, 10.35, 10.6], [7.62, 1.16, 3.57], [3.89, 0.56, 6.9], [7.44, 5.54, 7.44], [7.35, 9.26, 4.73], [5.02, 8.89, 7.54], [4.79, 2.21, 1.53]]}}, "density": {"method": "The volume that VASP's r²SCAN+rVV10 gave after the learned potential's quench.", "known_error": "It was 4% from the measured density (root mean square) in 45 oxide glasses and dense films.", "g_per_cm3": 6.56}, "thermal_conductivity": {"method": "Calculated by the harmonic theory of Allen and Feldman, in r²SCAN+rVV10 without spin, by our plane-wave PAW DFT code. That relaxed the cell's atoms again at its volume, to 0.003 eV/Å, and found its force constants by perturbation theory, at 500 eV and Γ. They were interpolated to 4×4×4 wavevectors, with the long-ranged forces of the Born charges. A mode's diffusivity sums its couplings to the others by the heat flux, and we gave that sum's delta function a Gaussian's standard deviation of 1.1 meV, which is four spacings of the lower half of the modes. The modes have Bose–Einstein statistics, and the structure is frozen at every temperature. Anharmonicity, the long free paths of sound waves, any electrons' heat and a film's interfaces are left out.", "known_error": "It usually reads low, and it failed its check on films. For about 55 bulk oxide glasses at room temperature, it gave a median 0.8 of the measured value, and 0.65 to 1.1 for eight in ten. About a quarter of those were measured as diffusivities, which we multiplied by our own heat capacities. For 19 oxide and nitride films the median was 0.8 too, but that range was 0.5 to 1.6, and it predicted the changes between one laboratory's films no better than assuming none. In–Zn and In–Ga–Zn oxides read 0.45 to 0.75, and no oxide of Hf or Zr could be checked. Other temperatures are nearly unchecked, and the cold values can be much lower still, as Si₃N₄'s was at 100 K.", "at_300_k_w_per_m_k": 0.659, "along_x_y_and_z_at_300_k_w_per_m_k": [0.658, 0.671, 0.647], "by_temperature_w_per_m_k": {"100 K": 0.343, "150 K": 0.462, "200 K": 0.549, "250 K": 0.612, "300 K": 0.659, "400 K": 0.721, "500 K": 0.758, "600 K": 0.782}}, "dielectric_response": {"method": "Perturbation theory in r²SCAN+rVV10 by our DFT code, on a shifted 2×2×2 mesh, with the ions' part from the harmonic modes at Γ. One soft mode can dominate that part in a cell.", "known_error": "These weren't themselves checked against measurements. In 356 oxide cells both constants were a median 2% above those of a method in VASP, whose static constant erred by about 25% against measured oxides. That one was 1.6 to 1.8 times too high for five of nine films with much La or Zr, and only 0.4 to 0.6 of the four highest measured constants, those of Nb₂O₅, SrTa₂O₆, LaLuO₃ and a bismuth borate.", "electronic_dielectric_constant": 3.87, "static_dielectric_constant": 17.6, "mean_born_charges_e": {"La": 4.37, "O": -2.3, "Si": 3.77, "Ta": 5.86}}, "run_times": ["r²SCAN+rVV10 relaxation, perturbation theory with a field and Allen–Feldman sums in our DFT code (101 atoms): 585 s on 16 vCPUs (AMD EPYC)."]}